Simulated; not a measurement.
{"formula": "Cs2LiBiBr6", "space_group": "Fm-3m", "property": "refractive index and optical absorption", "method": {"name": "r²SCAN+rVV10 by independent particles, moved to HSE06's gap, without excitons, local fields, phonons or spin–orbit coupling", "program": "dft", "known_error": "In our tests on 54 crystals with direct gaps over 1.2 eV, it missed the refractive index measured below the gap by 3% on average, while Abbe numbers were about a quarter too high, and absorption near the edge was often only half the measured."}, "notes": ["The onsets share the error of HSE06's gap. In our tests on 56 compounds of Tl, Pb or Bi, HSE06 without spin–orbit coupling missed the measured gap by 0.5 eV on average, and was usually too wide.", "The remaining notes are on the crystal's structure and ground state.", "Without spin–orbit coupling, the gap in r²SCAN+rVV10 of a compound of Pb, Bi or Po can be far wider than the real one, as it is in PbTe and Bi₂Te₃.", "With spin–orbit coupling a gap in r²SCAN+rVV10 is usually too narrow, so it needn't be nearer the real one than the gap without."], "caution": "Some of these results are doubtful; see the notes after them.", "structure": {"cell": {"a": 11.069}, "sites": [["Cs", "8c", 0.25, 0.25, 0.25], ["Li", "4a", 0, 0, 0], ["Bi", "4b", 0.5, 0.5, 0.5], ["Br", "24e", 0.2437, 0, 0]], "relaxed_in": "r²SCAN+rVV10", "starting_structure": "a calculated one from the Materials Project"}, "values": {"refractive_index_at_long_wavelengths": 1.99, "electronic_permittivity": 3.96, "refractive_index_at_589_nm": 2.08, "abbe_number": 16, "onset_of_direct_absorption_at_1_per_μm_eV": 4.12, "onset_above_band_gap_eV": 0.43, "onset_of_direct_absorption_at_10_per_μm_eV": 4.16, "direct_absorption_at_589_nm_per_μm": 0, "efficiency_of_an_ideal_solar_cell_0.5_μm_thick_by_direct_absorption_percent": 0.0}, "ground_state": {"method": "r²SCAN+rVV10", "program": "dft", "energy_above_hull_meV_per_atom": 1, "magnetic_order": "none"}, "notes_on_the_results": {"notes": ["Every transition is moved up by 0.41 eV, which makes the least direct gap 4.12 eV, as in HSE06. The band gap in HSE06 is 3.68 eV, and without phonons nothing is absorbed between the two.", "The transition across r²SCAN+rVV10's least direct gap, at L, is allowed: its Kane energy 2|p|²/m is 1.61 eV, as a mean over polarisations.", "Up to 11 eV, the mean ε₂, smoothed by 0.1 eV, has peaks of 5.4 at 4.8 eV, 5.4 at 5.3 eV, 4.9 at 8.2 eV and 3.7 at 9.2 eV.", "Spin–orbit coupling, which is left out, narrows the least direct gap by 0.98 eV, and may move the onsets by as much. A solar cell's efficiency could be far from this one."]}, "run_times": {"this_property": ["HSE06 single point with band energies (10 atoms, 16 k-points, bands at 3 k-points): 10 s on 16 vCPUs (AMD EPYC).", "r²SCAN+rVV10 single point with independent-particle optics (10 atoms, 4×4×4 k-mesh, 98 bands, k·p interpolation between the k-points): 63 s on 4 vCPUs (Intel Xeon).", "r²SCAN+rVV10 single point with independent-particle optics (10 atoms, 4×4×4 k-mesh, 1 k-point for the optics, 28 empty bands): 30 s on 4 vCPUs (Intel Xeon).", "Together these used 8.9 vCPU-minutes."]}}